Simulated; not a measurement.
{"formula": "LaN", "space_group": "Fm-3m", "property": "sound speeds, the Debye temperature, and rough estimates of the thermal conductivity", "method": {"name": "Christoffel's equation for sound, starting from the crystal as relaxed in vdW-DF-cx", "program": "VASP 6.6.1", "run_in": "vdW-DF-cx", "by_quantity": ["Debye temperature, longitudinal speed of sound, transverse speed of sound: vdW-DF-cx, from the elastic constants"], "in_general": "The elastic constants, from strained cells in the ground state's own method, give the speeds and the Debye temperature. Cahill's model gives the conductivity of a glass, and Slack's formula a rough one for the crystal, with no scattering calculated and the anharmonicity guessed from Poisson's ratio. In our test on 51 measured crystals, with r²SCAN's elastic constants, Slack's was typically off by a factor of 2.6, either way. The ground state's own program gives the stresses. Our own scripts fit the elastic constants to them, and apply the published formulas."}, "values": {"longitudinal_sound_speed_of_a_polycrystal_in_km/s": 5.66, "shear_sound_speed_of_a_polycrystal_in_km/s": 3.18, "Debye_mean_of_the_sound_speeds_in_km/s": 3.53, "highest_sound_speed_in_any_direction_in_km/s": 5.72, "lowest_sound_speed_in_any_direction_in_km/s": 3.13, "acoustic_impedance_of_a_polycrystal_in_MRayl": 39.5, "Debye_temperature_from_the_elastic_constants_in_K": 400, "least_lattice_thermal_conductivity_at_300_K_by_Cahill's_model_in_W/(m_K)": 0.86, "lattice_thermal_conductivity_at_300_K_by_Slack's_formula_in_W/(m_K)": null}, "structure": {"cell": {"a": 5.26}, "sites": [["La", "4a", 0, 0, 0], ["N", "4b", 0.5, 0.5, 0.5]], "relaxed_in": "vdW-DF-cx", "starting_structure": "a measured one from the Crystallography Open Database"}, "notes_on_the_results": {"notes": ["Sound, from the elastic constants by VASP's vdW-DF-cx: in a polycrystal 5.66 km/s lengthwise and 3.18 in shear, from a bulk modulus of 130 GPa, a shear modulus of 70.4 GPa and a density of 6.98 g/cm³. Its acoustic impedance is 39.5 MRayl.", "The three waves' speeds in km/s are 5.72, 3.13 and 3.13 along a. Over all directions they range from 3.13 to 5.72.", "Debye temperature: 400 K, from a mean speed of 3.53 km/s, which is over the single crystal's directions and weights the slowest waves most.", "Cahill's model gives 0.86 W/(m K) at 300 K for the conductivity that its lattice would have as a glass, which is roughly the least that it could have.", "In vdW-DF-cx it is a metal, whose electrons carry and scatter heat, so Slack's estimate is left out."]}, "run_times": {"this_calculation": ["The learned potential PET-OMat, finite-difference Hessian to precondition DFT's relaxation, 2 runs (2 atoms): 1 s each on 4 vCPUs (Intel Xeon).", "VASP, vdW-DF-cx relaxation in a fixed cell for the elastic constants, 2 runs (2 atoms, 22×22×22 k-mesh, 1 step): 1.7 to 2.5 min each on 16 vCPUs (AMD EPYC).", "Together these used 67 vCPU-minutes."]}}